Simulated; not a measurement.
{"molecule": "Mo(NtBu)", "what": "The cross section and rate for the ionisation of (tert-butylimido)molybdenum by electrons, with its polarisability, in the gas", "formula": "C4H9MoN", "ligands": {"NtBu": "tert-butylimido"}, "about": "Each species is calculated as one molecule in vacuum, in its lowest form found. Molecules are chosen to fill series, and some have never been made.", "series": ["The ions of M(NtBu), in the gas", "The ions of MoX (X doubly bound), in the gas", "The ions of Mo(NtBu)Hₙ, in the gas", "The ions of Mo(NtBu)Meₙ, in the gas", "The ions of Mo(NtBu)Fₙ, in the gas", "The ions of Mo(NtBu)Clₙ, in the gas", "The ions of Mo(NtBu)Brₙ, in the gas", "The ions of Mo(NtBu)(NH2)ₙ, in the gas", "The ions of Mo(NtBu)(NMe2)ₙ, in the gas", "The ions of Mo(NtBu)(OH)ₙ, in the gas"], "method": {"structure": "The lowest form found of the neutral, a triplet, from starts that the learned potential OrbMol-v2 proposed. It was relaxed in ωB97X-D3(BJ), in PySCF.", "cross_section": "The binary-encounter-Bethe (BEB) model of Kim and Rudd (Phys. Rev. A 50, 3954), a formula with no fitted constant, on the binding and kinetic energies of Hartree–Fock orbitals from PySCF 2.15.1. Those are in def2-TZVP. The level with the largest share (74%) of the orbital that ωB97X-D3(BJ)'s ion lacks is moved to ωB97M-V's vertical ionisation energy, as is any that lies above that, and the others keep Hartree–Fock's energies, which are often too deep. The rates depend strongly on those levels, so they're rougher than the peak. It's the total over all the ions that a collision gives, but leaves out excitation followed by autoionisation. Orbitals of like energies are listed together. Atoms beyond Ne have that basis uncontracted, and SBKJC core potentials, after Huo and Kim (Chem. Phys. Lett. 319, 576). Ionisation from those cores is left out.", "on_G₀W₀'s_levels": "The same sum, on ωB97X-D3(BJ)'s orbitals in that basis, with their binding energies from PySCF's G₀W₀ (density-fitted, by analytic continuation), and with no level moved. Each estimates a band of the photoelectron spectrum, without spin–orbit coupling, though beyond about 20 eV a real band often breaks up into satellites. Levels that DFT puts deeper than 40 eV only keep DFT's energies, and are marked so. A level's make-up is Löwdin's, in the free atoms' orbitals. Each spin has levels of its own, which only roughly stand for the ion's multiplets.", "dipole_and_polarisability": "ωB97M-V without its VV10 term, in PySCF, with all electrons in x2c-TZVPPall and diffuse functions. The polarisability is the electronic part alone, from the dipole in small static fields."}, "checks_against_measurements": ["On 1 measured peak cross section of a transition metal's compound, BEB on Hartree–Fock's levels is off by 0.30 Å² (2.0%), but that is too few to judge. BEB on G₀W₀'s levels is off by 9.7%.", "The rates, and the cross sections away from the peak, aren't checked.", "On 23 measured first photoelectron bands of transition metals' compounds (mostly closed shells), G₀W₀ is off by a mean of 0.25 eV (2.6%) and at most 0.7 eV, which passes the limit of 5% that was set beforehand. Their deeper levels aren't checked.", "On 16 measured polarisabilities (of hydrides, halides, three metallocenes and OsO4), ωB97M-V is off by a mean of 0.31 Å³ (3.6%), which passes the limit of 6% that was set beforehand, as do its trends. It had no case like this one, so this counts as unchecked."], "doubts": ["Some of these results are doubtful; see the notes after them."], "vertical_ionisation_energy_eV": {"ωB97M-V": 6.01, "PBE0-D3(BJ)": 5.67, "r²SCAN-D4": 5.54, "B2GP-PLYP-D3(BJ)": 6.03, "CCSD(T)": 6.06}, "Hartree–Fock_orbitals_[binding_eV,kinetic_eV,electrons]": [[5.2, 7.2, 1, "moved to the ionisation energy"], [8.3, 29.6, 1], [11.2, 54.4, 2], [11.3, 43.4, 2], [12.5, 42.7, 2], [13.6, 33.5, 2], [14.2, 34.4, 2], [14.4, 28.5, 2], [14.4, 39.8, 2], [15.3, 26.8, 2], [15.6, 28.6, 2], [16.9, 26.7, 2], [17.3, 29.9, 2], [17.6, 34.6, 2], [20.5, 44.1, 2], [25.9, 34.8, 4], [26.3, 48.2, 1], [28.0, 47.4, 1], [31.6, 40.3, 1], [33.0, 48.8, 1], [46.8, 51.3, 2], [49.5, 49.0, 1], [53.7, 49.4, 3], [79.7, 33.1, 1], [84.2, 32.4, 1], [306.1, 435.9, 8], [424.3, 601.9, 2]], "BEB_cross_section_Å²": {"8 eV": 0.965, "10 eV": 1.92, "12 eV": 2.79, "15 eV": 4.38, "20 eV": 7.85, "30 eV": 12.7, "50 eV": 16.5, "70 eV": 17.2, "100 eV": 16.6, "200 eV": 13.1, "500 eV": 7.71, "1000 eV": 4.68}, "its_peak": {"eV": 70, "Å²": 17.2}, "BEB_rate_coefficient_for_Maxwellian_electrons_m³_per_s": {"kT = 2 eV": {"value": 2.3e-15, "with_the_methods'_highest_and_lowest_ionisation_energies": [2.2e-15, 3.2e-15]}, "kT = 3 eV": {"value": 9.3e-15, "with_the_methods'_highest_and_lowest_ionisation_energies": [9.1e-15, 1.2e-14]}, "kT = 5 eV": {"value": 3.7e-14, "with_the_methods'_highest_and_lowest_ionisation_energies": [3.6e-14, 4.2e-14]}, "kT = 10 eV": {"value": 1.4e-13, "with_the_methods'_highest_and_lowest_ionisation_energies": [1.4e-13, 1.5e-13]}}, "on_G₀W₀'s_levels": {"G₀W₀_levels_[binding_eV,kinetic_eV,electrons,make-up]": [[5.8, 16.1, 1, "79% Mo 5s"], [7.0, 24.4, 1, "60% Mo 5s, 30% Mo 4d"], [8.1, 53.1, 2, "99% Mo 4d"], [10.4, 44.8, 4, "43% N 2p, 29% Mo 4d"], [12.5, 34.1, 4, "57% C 2p, 28% H 1s"], [12.8, 41.4, 2, "42% C 2p, 24% H 1s"], [13.3, 29.2, 2, "57% C 2p, 41% H 1s"], [14.1, 27.7, 4, "57% C 2p, 34% H 1s"], [15.4, 28.1, 4, "64% C 2p, 23% H 1s"], [15.7, 35.5, 2, "48% C 2p"], [17.9, 44.5, 2, "26% C 2p, 21% H 1s"], [22.5, 35.7, 4, "47% C 2s, 32% H 1s"], [23.0, 49.1, 2, "32% N 2s, 25% C 2s"], [26.9, 43.7, 2, "46% C 2s, 24% N 2s"], [43.5, 50.8, 2, "99% Mo 4p", "DFT's"], [46.0, 49.7, 4, "97% Mo 4p", "DFT's"], [71.4, 33.2, 1, "97% Mo 4s", "DFT's"], [73.0, 33.0, 1, "97% Mo 4s", "DFT's"], [279.8, 435.5, 8, "99% C 1s", "DFT's"], [392.6, 601.3, 2, "100% N 1s", "DFT's"]], "BEB_cross_section_Å²": {"8 eV": 1.01, "10 eV": 2.28, "12 eV": 3.65, "15 eV": 6.13, "20 eV": 10.6, "30 eV": 16.4, "50 eV": 20.6, "70 eV": 21.1, "100 eV": 20.2, "200 eV": 15.7, "500 eV": 9.07, "1000 eV": 5.47}, "its_peak": {"eV": 66, "Å²": 21.1}, "BEB_rate_coefficient_for_Maxwellian_electrons_m³_per_s": {"kT = 2 eV": 2.8e-15, "kT = 3 eV": 1.2e-14, "kT = 5 eV": 4.8e-14, "kT = 10 eV": 1.9e-13}, "agreement": "Its first level, at 5.79 eV, is 3% below ωB97M-V's vertical ionisation energy without its spin–orbit shift. Its peak is 23% above that on Hartree–Fock's levels, and its rate at kT = 3 eV is 28% above theirs."}, "in_ωB97M-V": {"dipole_moment_D": 0.58, "mean_polarisability_Å³": 24.5}, "atoms_in_ωB97X-D3(BJ)_Å": "Mo 0.000 0.000 0.000; C 2.809 2.000 1.760; C 1.567 2.498 1.013; C 0.640 3.284 1.946; C 1.957 3.333 -0.211; N 0.838 1.333 0.541; H 2.518 1.370 2.614; H 3.394 2.855 2.136; H 3.447 1.403 1.091; H 1.157 4.179 2.328; H 0.335 2.661 2.800; H -0.266 3.603 1.409; H 1.059 3.652 -0.761; H 2.515 4.229 0.103; H 2.590 2.745 -0.893", "notes_on_the_results": {"doubts": ["The methods disagree on the spin of Mo(NtBu): the quintet is lower in PBE0-D3(BJ) and r²SCAN-D4, by up to 0.35 eV. The relaxed Mo(NtBu) is taken as the triplet in every method.", "In the reference determinant of CCSD(T), Mo(NtBu) is a mixture of spins (⟨S²⟩ is 2.23, against 2.00 for a pure triplet), which makes CCSD(T) and B2GP-PLYP-D3(BJ) less sure.", "In the reference determinant of B2GP-PLYP-D3(BJ), Mo(NtBu)⁺ at the neutral's structure is a mixture of spins (⟨S²⟩ is 4.17, against 3.75 for a pure quartet), which makes B2GP-PLYP-D3(BJ) less sure."]}, "run_times": ["ωB97X-D3(BJ) relaxations of a neutral species, with its vibrations, and its single points in four functionals and with spin–orbit coupling, and its ions at that structure, its Hartree–Fock orbitals and its dipole in small fields, in PySCF (15 atoms): 1,207 s on 8 vCPUs (Intel Xeon).", "ωB97X-D3(BJ) single points of a neutral and its cation, with the neutral's Hartree–Fock orbitals and G0W0 levels, in PySCF (15 atoms): 166 s on 8 vCPUs (Intel Xeon)."]}